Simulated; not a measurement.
{"formula": "CaSeO3", "space_group": "P2_1", "property": "band gap under pressure", "method": {"name": "r²SCAN, from cells of slightly less and more volume with the shape and atoms relaxed, at 0 K", "program": "dft", "known_error": "In our tests of r²SCAN on nine mostly stiff crystals without moments, the gap's dE/d ln V was on average 1.0 eV from the measured one and its dE/dP 7 meV per GPa, though a soft crystal's error per GPa can be many times that."}, "notes": ["The remaining notes are on the crystal's structure and ground state.", "The gap in r²SCAN is typically 20 to 30% too narrow, by our tests."], "caution": "Some of these results are doubtful; see the notes after them.", "structure": {"cell": {"a": 8.577, "b": 5.586, "c": 11.194, "beta": 110.32}, "sites": [["Ca", "2a", 0.0029, 0, 0.1363], ["Ca", "2a", 0.0215, 0.051, 0.614], ["Ca", "2a", 0.2971, 0.0109, 0.9523], ["Se", "2a", 0.2277, 0.5137, 0.1637], ["Se", "2a", 0.2843, 0.0666, 0.4697], ["Se", "2a", 0.3206, 0.5651, 0.7674], ["O", "2a", 0.0564, 0.5747, 0.2012], ["O", "2a", 0.1604, 0.2817, 0.0579], ["O", "2a", 0.1643, 0.7565, 0.7657], ["O", "2a", 0.1661, 0.8385, 0.4928], ["O", "2a", 0.1779, 0.2916, 0.5104], ["O", "2a", 0.1987, 0.7396, 0.0552], ["O", "2a", 0.2285, 0.0867, 0.3106], ["O", "2a", 0.2318, 0.3095, 0.7995], ["O", "2a", 0.4565, 0.653, 0.9119]], "relaxed_in": "r²SCAN", "starting_structure": "a calculated one from the Alexandria database"}, "values": {"gap_slope_with_pressure_meV_per_GPa": 47.8, "gap_slope_with_log_volume_eV": -0.8, "least_direct_gap_slope_with_log_volume_eV": null, "hydrostatic_bulk_modulus_GPa": 16.8}, "ground_state": {"method": "r²SCAN", "program": "dft", "energy_above_hull_meV_per_atom": 14, "band_gap_eV": 4.53, "magnetic_order": "none"}, "notes_on_the_results": {"notes": ["With 2% less and more volume (steps of 0.02 in ln V), and the shape and atoms relaxed, the pressure changes by +0.34 and −0.34 GPa, which is a bulk modulus of 16.8 GPa. Each 1% of volume changes a by 0.85%, b by 0.02% and c by 0.17%, and the angles too.", "The r²SCAN gap changes by +20 meV when squeezed and by −12 meV when stretched, so dE/d ln V is −0.80 eV and dE/dP is 47.8 meV per GPa. The two sides differ, so that slope is rough.", "The least direct gap changes by +39 meV when squeezed and by −30 meV when stretched. Those make no single slope. The squeezed side alone gives a dE/d ln V of −1.95 eV and the stretched side −1.50, and neither counts as a result.", "A slope of under 1 eV in the volume is within the method's error, so even its sign is unsure.", "The remaining notes are on the crystal's structure and ground state.", "The crystal lies 14 meV per atom above another structure of this formula, one from the Materials Project in space group P2_1/c."]}, "run_times": {"this_property": ["r²SCAN relaxation in a fixed cell, 7 runs (30 atoms, 96 k-points): from 40 s (3 steps) to 2.4 min (6 steps) on 16 vCPUs, summing to 10 min.", "r²SCAN single point with band energies, 3 runs (30 atoms, 24 k-points): from 24 s (bands at 36 k-points) to 36 s (bands at 42 k-points) on 16 vCPUs (Intel Xeon), summing to 89 s.", "Together these used 3.1 vCPU-hours."]}}